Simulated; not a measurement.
{"formula": "Tl2LaPuSe4", "space_group": "P2/m", "property": "band gap", "method": {"name": "HSE06, without phonons or spin–orbit coupling", "program": "dft", "known_error": "We have no test on such magnets, and in our tests on four magnetic dioxides of actinides HSE06 missed the measured gap by 0.3 eV on average."}, "notes": ["Whether the gap is direct is judged in the zone of the magnetic cell, which is twice as large as the crystal's primitive cell and folds its bands.", "Spin–orbit coupling, which is left out, splits a partly filled f shell, and may change this gap markedly.", "The remaining notes are on the crystal's structure and ground state.", "A partly filled 5f shell has several states in r²SCAN, and a calculation can end in one that is up to 0.1 eV per atom above the lowest, with another gap and another ranking of the magnetic orders.", "r²SCAN puts the filled 5f levels of plutonium too high and the empty ones too low, so the real gap may be much wider than r²SCAN's.", "r²SCAN+rVV10 can choose the wrong magnetic order, or give one to a crystal that really has none."], "caution": "The crystal's structure or ground state is in some doubt; see the notes after the results.", "values": {"band_gap_eV": 2.02, "gap_type": "indirect", "least_direct_gap_eV": 2.21, "band_gap_with_spin_orbit_eV": null}, "structure": {"cell": {"a": 7.507, "b": 4.315, "c": 8.002, "beta": 108.16}, "sites": [["Tl", "1a", 0, 0, 0], ["Tl", "1e", 0.5, 0.5, 0], ["La", "1f", 0, 0.5, 0.5], ["Pu", "1g", 0.5, 0, 0.5], ["Se", "2m", 0.2439, 0, 0.7135], ["Se", "2n", 0.2696, 0.5, 0.2901]], "relaxed_in": "r²SCAN+rVV10", "starting_structure": "a calculated one from the Alexandria database"}, "ground_state": {"method": "r²SCAN+rVV10", "program": "dft", "energy_above_hull_meV_per_atom": 1, "band_gap_eV": 0.89, "band_gap_with_spin_orbit_eV": 0.79, "magnetic_order": "antiferromagnetic"}, "notes_on_the_results": {"notes": ["HSE06 with spin–orbit coupling isn't set up here for magnets. The change that the coupling makes in r²SCAN+rVV10 would leave a gap of 1.92 eV, but what it does to this partly filled shell there needn't hold in HSE06.", "The remaining notes are on the crystal's structure and ground state.", "The ground state's moments on plutonium are the spins alone, without the orbital moments that spin–orbit coupling brings. The real moments on plutonium, and their order, may be quite different, or they may vanish."]}, "run_times": {"this_property": ["HSE06 single point with band energies, 2 runs (16 atoms, 18 k-points, bands at 7 k-points, spin-polarised): 20 to 28 min each on 16 vCPUs (Intel Xeon).", "PBEsol+U single point, 3 runs (16 atoms, 6 k-points, spin-polarised): 20 s to 1.9 min each on 4 vCPUs (Intel Xeon), summing to 3.3 min.", "PBEsol+U search for the lowest filling of the orbitals (16 atoms, 6 k-points, spin-polarised, light settings): 2.5 min on 4 vCPUs (Intel Xeon).", "Together these used 13 vCPU-hours."]}}